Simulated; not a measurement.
{"formula": "Ag3PSe4", "space_group": "P-43n", "property": "band gap under pressure", "method": {"name": "r²SCAN, from cells of slightly less and more volume with the shape and atoms relaxed, at 0 K", "program": "dft", "known_error": "In our tests of r²SCAN on nine mostly stiff crystals without moments, the gap's dE/d ln V was on average 1.0 eV from the measured one and its dE/dP 7 meV per GPa, though a soft crystal's error per GPa can be many times that."}, "notes": ["The remaining notes are on the crystal's structure and ground state.", "r²SCAN puts Cu's and Ag's filled d levels too high, so such a compound's gap is typically 0.6 to 1.1 eV too narrow, and can close."], "caution": "Some of these results are doubtful; see the notes after them.", "values": {"gap_slope_with_pressure_meV_per_GPa": 20.6, "gap_slope_with_log_volume_eV": -1.06, "least_direct_gap_slope_with_log_volume_eV": -1.06, "hydrostatic_bulk_modulus_GPa": 51.7}, "structure": {"cell": {"a": 7.259}, "sites": [["Ag", "6c", 0.25, 0.5, 0], ["P", "2a", 0, 0, 0], ["Se", "8e", 0.1773, 0.1773, 0.1773]], "relaxed_in": "r²SCAN", "starting_structure": "a calculated one from the Open Quantum Materials Database"}, "ground_state": {"method": "r²SCAN", "program": "dft", "energy_above_hull_meV_per_atom": 31, "band_gap_eV": 0.41, "magnetic_order": "none"}, "notes_on_the_results": {"notes": ["With 2% less and more volume (steps of 0.02 in ln V), and the shape and atoms relaxed, the pressure changes by +1.09 and −0.98 GPa, which is a bulk modulus of 51.7 GPa.", "The r²SCAN gap changes by +22 meV when squeezed and by −20 meV when stretched, so dE/d ln V is −1.06 eV and dE/dP is 20.6 meV per GPa.", "The gap stays direct, so the least direct gap has nearly the same slope.", "Its elastic constants didn't settle whether the structure is mechanically stable, and these results are for it with its symmetry kept.", "The remaining notes are on the crystal's structure and ground state.", "Another structure of this formula, one from the Materials Project in space group Pmn2_1, lies 28 meV per atom below the crystal."]}, "run_times": {"this_property": ["r²SCAN relaxation in a fixed cell, 3 runs (16 atoms, 5×5×5 k-mesh): from 12 s (1 step) to 19 s (3 steps) on 16 vCPUs (AMD EPYC), summing to 47 s.", "r²SCAN single point with band energies, 6 runs (16 atoms, 54 k-points, bands at 16 k-points): 28 to 52 s each on 4 vCPUs (AMD EPYC), summing to 4.0 min.", "Together these used 28 vCPU-minutes."]}}